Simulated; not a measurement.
{"material": "amorphous Ta₀.₉Be₀.₁O₁.₄₃N₀.₆₁ on 4H-SiC", "family": "amorphous insulators on GaN and silicon carbide", "design": {"channel": "4H-SiC", "host": "Ta", "guest": "Be", "share": 0.1, "nitrogen": 0.3}, "what": "one cell of amorphous Ta₀.₉Be₀.₁O₁.₄₃N₀.₆₁", "formula": "Be3Ta30N20O48", "method": "Quenched from the melt with the learned potential PET-MAD, which also gave the vibrations, and relaxed with its cell in r²SCAN (our DFT code). The gap with vibrations is from one snapshot, so its difference from the gap at rest is noisy. A gap is at Γ. It passes over one filled level for every 20 anions, and up to as many empty ones that are spread over fewer than ten atoms. The optical permittivity is from r²SCAN in VASP.", "check_against_measurements": {"summary": "Barriers for holes were compared with 18 photoemission values from three groups, mostly of simple oxides on GaN. A change of insulator within one group's values was 0.63 eV off, against 1.03 eV for predicting no change, but among the metal oxides alone it was hardly better than predicting no change. Barriers for electrons failed the same check (1.6 eV off, no better than no change), and oxynitrides, the interface's own dipole and the other properties are unchecked.", "properties": {"barrier for holes": {"bar": "missed, with an error in a change of 0.63 eV, where 0.5 was allowed and predicting no change gives 1.03", "least_change_taken_as_resolved": "0.65 eV"}}, "failed": {"barrier for electrons": "an error in a change of 1.63 eV, against a bar of 0.50 and 1.60 for predicting no change"}}, "known_limit": "Against 12 measured cases on GaN and SiC, ten of this method's conduction edges were within about 0.8 eV, as often high as low. MgO's was about 3 eV too low, and that of an oxide of Al and Ti 1.5 eV too high. So a change in the barrier for electrons between insulators was no better than predicting none.", "caveats": ["By our own rule, a cell is partly crystallised if its cations' strongest Bragg peak is over half a perfect crystal's. Glassy ones have 0.15 to 0.4 of it, and some lie between.", "The hybrid's gaps of these glasses can miss those of real films by about 2 eV either way. Silica's is 9.9 eV against a measured 8.9 (Afanas'ev and Stesmans, 2000), and MgO's barriers on GaN are 2.3 eV for holes and 0.1 for electrons, against a measured 1.2 and 2.8 (Supardan and colleagues, 2019)."], "quench_ps": 13.8, "partly_crystallised": false, "density_g_cm3": 7.524, "optical_permittivity_zz": 5.07, "gap_ev": {"r2scan": 2.862, "hse06": 3.665, "dielectric_dependent_pbe0": 4.008, "dielectric_dependent_pbe0_with_vibrations": 3.831}, "cations": {"Be": {"anions_around": 3.667, "median_bond_angstrom": 1.617}, "Ta": {"anions_around": 5.5, "median_bond_angstrom": 1.981}}, "largest_force_left_ev_angstrom": 0.052, "structure_from_learned_potential": {"lattice_angstrom": [[11.313, 0.0, 0.0], [0.0, 11.313, 0.0], [0.0, 0.0, 11.313]], "sites_fractional": [["O", 0.7431, 0.5613, 0.0478], ["N", 0.9255, 0.8394, 0.7126], ["O", 0.447, 0.1846, 0.2551], ["N", 0.5179, 0.5002, 0.9244], ["Ta", 0.7892, 0.1122, 0.4268], ["Ta", 0.7554, 0.792, 0.3664], ["N", 0.8744, 0.732, 0.2621], ["Ta", 0.3856, 0.2379, 0.642], ["O", 0.2706, 0.7686, 0.9877], ["O", 0.6581, 0.0946, 0.1388], ["Ta", 0.0309, 0.7982, 0.5483], ["O", 0.7585, 0.0393, 0.5918], ["Ta", 0.1673, 0.9012, 0.029], ["O", 0.2036, 0.2471, 0.8842], ["N", 0.8096, 0.9673, 0.3468], ["Ta", 0.5722, 0.3239, 0.9447], ["Ta", 0.7984, 0.7219, 0.6674], ["Ta", 0.3307, 0.4428, 0.4501], ["N", 0.5947, 0.5872, 0.2434], ["Ta", 0.379, 0.9701, 0.803], ["O", 0.5117, 0.6973, 0.8281], ["O", 0.3662, 0.4153, 0.6269], ["O", 0.1903, 0.3694, 0.3757], ["Be", 0.5916, 0.8022, 0.7743], ["O", 0.634, 0.7667, 0.6442], ["O", 0.794, 0.216, 0.3001], ["O", 0.3209, 0.0967, 0.7147], ["O", 0.2644, 0.5831, 0.4977], ["N", 0.3719, 0.8325, 0.2574], ["N", 0.1212, 0.7103, 0.6484], ["O", 0.0053, 0.4019, 0.5079], ["N", 0.1934, 0.2902, 0.1294], ["N", 0.009, 0.1159, 0.7708], ["Ta", 0.6075, 0.2108, 0.2575], ["N", 0.1657, 0.0576, 0.1135], ["O", 0.4454, 0.6339, 0.6304], ["O", 0.9386, 0.1564, 0.5235], ["N", 0.8022, 0.0146, 0.8133], ["O", 0.1027, 0.8075, 0.1534], ["N", 0.7374, 0.7526, 0.8432], ["Ta", 0.8627, 0.8766, 0.8797], ["Ta", 0.0349, 0.2528, 0.8522], ["Ta", 0.7083, 0.4781, 0.1949], ["Be", 0.3771, 0.1647, 0.3698], ["N", 0.3731, 0.4616, 0.2813], ["O", 0.3936, 0.2618, 0.4718], ["O", 0.8564, 0.5712, 0.7052], ["Ta", 0.4665, 0.5036, 0.7506], ["O", 0.9452, 0.3679, 0.7728], ["Ta", 0.0477, 0.1673, 0.1573], ["Ta", 0.6662, 0.1021, 0.7396], ["O", 0.1972, 0.2456, 0.5889], ["O", 0.0604, 0.9635, 0.5729], ["O", 0.749, 0.2393, 0.7037], ["O", 0.9832, 0.2403, 0.0079], ["O", 0.3145, 0.8305, 0.7587], ["N", 0.5739, 0.7588, 0.4051], ["O", 0.7844, 0.4014, 0.5459], ["Ta", 0.2793, 0.1792, 0.0177], ["Ta", 0.771, 0.9787, 0.1695], ["O", 0.4614, 0.327, 0.785], ["O", 0.3176, 0.5807, 0.8106], ["O", 0.6466, 0.3328, 0.0974], ["Be", 0.5163, 0.4824, 0.3142], ["N", 0.3121, 0.0089, 0.9527], ["O", 0.055, 0.1915, 0.322], ["O", 0.7103, 0.3878, 0.8668], ["O", 0.0364, 0.897, 0.9334], ["Ta", 0.9262, 0.0235, 0.6598], ["Ta", 0.0358, 0.7053, 0.2756], ["O", 0.6073, 0.372, 0.3054], ["O", 0.5476, 0.9432, 0.7858], ["O", 0.6085, 0.1699, 0.882], ["O", 0.0015, 0.6427, 0.4433], ["O", 0.2939, 0.0612, 0.3883], ["Ta", 0.2872, 0.7133, 0.6238], ["O", 0.6254, 0.5065, 0.6867], ["N", 0.6614, 0.8512, 0.217], ["Ta", 0.6307, 0.6416, 0.9514], ["N", 0.8451, 0.4783, 0.2951], ["Ta", 0.524, 0.7572, 0.2303], ["O", 0.5024, 0.5067, 0.4539], ["O", 0.5285, 0.1536, 0.6411], ["O", 0.2921, 0.53, 0.0617], ["O", 0.9226, 0.059, 0.1509], ["N", 0.5149, 0.7077, 0.0536], ["Ta", 0.2297, 0.443, 0.1975], ["Ta", 0.8775, 0.5104, 0.451], ["Ta", 0.3688, 0.6391, 0.963], ["Ta", 0.0807, 0.2635, 0.4761], ["O", 0.1055, 0.5588, 0.2246], ["Ta", 0.2754, 0.8982, 0.3743], ["O", 0.6199, 0.1303, 0.4069], ["O", 0.1095, 0.8284, 0.3825], ["N", 0.3234, 0.8325, 0.5174], ["O", 0.4261, 0.2519, 0.0157], ["O", 0.8146, 0.8826, 0.0402], ["Ta", 0.7845, 0.4091, 0.7151], ["O", 0.8538, 0.8196, 0.5174], ["Ta", 0.5836, 0.642, 0.5198], ["N", 0.7554, 0.6342, 0.493]]}, "structure_after_r2scan": {"lattice_angstrom": [[11.107, -0.192, -0.163], [-0.192, 11.16, 0.018], [-0.163, 0.018, 11.585]], "sites_fractional": [["O", 0.7453, 0.5706, 0.0529], ["N", 0.923, 0.8552, 0.7288], ["O", 0.44, 0.1829, 0.2515], ["N", 0.519, 0.503, 0.9225], ["Ta", 0.7799, 0.1124, 0.4319], ["Ta", 0.7582, 0.794, 0.3728], ["N", 0.8623, 0.7352, 0.2592], ["Ta", 0.3907, 0.2383, 0.6415], ["O", 0.2674, 0.7653, 0.9731], ["O", 0.6558, 0.0973, 0.1352], ["Ta", 0.0628, 0.8028, 0.527], ["O", 0.7589, 0.0403, 0.5965], ["Ta", 0.1703, 0.8972, 0.0268], ["O", 0.2069, 0.2482, 0.8939], ["N", 0.8035, 0.97, 0.3535], ["Ta", 0.5779, 0.327, 0.9423], ["Ta", 0.8129, 0.7304, 0.6676], ["Ta", 0.3313, 0.434, 0.4494], ["N", 0.5929, 0.5887, 0.2411], ["Ta", 0.3733, 0.969, 0.801], ["O", 0.5109, 0.6962, 0.8259], ["O", 0.3845, 0.4152, 0.6216], ["O", 0.1876, 0.3685, 0.3661], ["Be", 0.5947, 0.803, 0.7703], ["O", 0.6446, 0.7743, 0.6446], ["O", 0.7907, 0.2167, 0.306], ["O", 0.3183, 0.0996, 0.7174], ["O", 0.251, 0.5577, 0.5176], ["N", 0.3592, 0.8093, 0.26], ["N", 0.0956, 0.697, 0.6491], ["O", 0.0104, 0.4056, 0.5006], ["N", 0.1947, 0.2866, 0.1304], ["N", 0.014, 0.1191, 0.7655], ["Ta", 0.605, 0.2111, 0.2521], ["N", 0.1804, 0.0474, 0.1226], ["O", 0.4444, 0.6423, 0.6259], ["O", 0.939, 0.1588, 0.518], ["N", 0.7957, 0.0263, 0.8241], ["O", 0.099, 0.7925, 0.1374], ["N", 0.7367, 0.7551, 0.8452], ["Ta", 0.8563, 0.8876, 0.8871], ["Ta", 0.0355, 0.2481, 0.8622], ["Ta", 0.7087, 0.4831, 0.194], ["Be", 0.3947, 0.1577, 0.3755], ["N", 0.3687, 0.4748, 0.2858], ["O", 0.398, 0.2627, 0.4694], ["O", 0.8659, 0.5812, 0.7169], ["Ta", 0.4713, 0.5108, 0.748], ["O", 0.9531, 0.3727, 0.7865], ["Ta", 0.0591, 0.1543, 0.1634], ["Ta", 0.6673, 0.104, 0.7417], ["O", 0.2034, 0.2507, 0.5791], ["O", 0.0705, 0.968, 0.5761], ["O", 0.7494, 0.2466, 0.7068], ["O", 0.9846, 0.2137, 0.011], ["O", 0.3048, 0.8305, 0.7453], ["N", 0.5749, 0.7566, 0.405], ["O", 0.7912, 0.4112, 0.5557], ["Ta", 0.2854, 0.1774, 0.0237], ["Ta", 0.7652, 0.9794, 0.1721], ["O", 0.4615, 0.3291, 0.7872], ["O", 0.3117, 0.5806, 0.7997], ["O", 0.6536, 0.3357, 0.0962], ["Be", 0.5159, 0.4859, 0.3148], ["N", 0.3089, 0.0093, 0.9487], ["O", 0.0676, 0.1775, 0.3246], ["O", 0.7179, 0.3954, 0.8692], ["O", 0.0326, 0.9082, 0.9391], ["Ta", 0.9327, 0.0186, 0.6573], ["Ta", 0.0258, 0.7032, 0.2617], ["O", 0.6027, 0.3746, 0.2975], ["O", 0.5433, 0.943, 0.782], ["O", 0.605, 0.1736, 0.8776], ["O", 0.0137, 0.6483, 0.4282], ["O", 0.3216, 0.0429, 0.3994], ["Ta", 0.2631, 0.6867, 0.638], ["O", 0.6299, 0.5133, 0.6894], ["N", 0.6529, 0.8543, 0.2228], ["Ta", 0.6331, 0.6499, 0.9539], ["N", 0.8436, 0.4797, 0.3018], ["Ta", 0.5189, 0.7494, 0.2287], ["O", 0.507, 0.5069, 0.4523], ["O", 0.5286, 0.1521, 0.6351], ["O", 0.2905, 0.5283, 0.0588], ["O", 0.9284, 0.0439, 0.1685], ["N", 0.51, 0.7131, 0.0494], ["Ta", 0.2257, 0.4456, 0.1964], ["Ta", 0.8825, 0.515, 0.4535], ["Ta", 0.3668, 0.6361, 0.9583], ["Ta", 0.08, 0.2627, 0.4704], ["O", 0.0956, 0.5528, 0.2173], ["Ta", 0.2692, 0.8879, 0.368], ["O", 0.6074, 0.1292, 0.4004], ["O", 0.0948, 0.8489, 0.3491], ["N", 0.2546, 0.8035, 0.5132], ["O", 0.434, 0.2544, 0.0199], ["O", 0.7994, 0.8857, 0.0428], ["Ta", 0.7947, 0.4162, 0.7226], ["O", 0.8784, 0.8269, 0.518], ["Ta", 0.5846, 0.6456, 0.5243], ["N", 0.7632, 0.6434, 0.4995]]}, "run_times": ["r²SCAN and HSE06 on the channel's crystal in our DFT code (8 atoms): 8 s on 16 vCPUs (Intel Xeon).", "melt, quench and vibrations of the glass with PET-MAD, 6 runs (101 atoms): 1,481 to 1,685 s each on 4 vCPUs (AMD EPYC).", "r²SCAN relaxation of the glass in our DFT code, 6 runs (101 atoms): 166 to 903 s each on 16 vCPUs (Intel Xeon).", "levels of the glass in our DFT code, once with HSE06 and twice with dielectric-dependent PBE0, 6 runs (101 atoms): 319 to 426 s each on 16 vCPUs (Intel Xeon).", "melt and quench of the insulator on the channel with PET-MAD, 10 runs (276 atoms): 1,083 to 1,763 s each on 16 vCPUs (AMD EPYC).", "r²SCAN relaxation of the stack in our DFT code, 10 runs (372 atoms): 235 to 681 s each on 16 vCPUs (Intel Xeon)."]}